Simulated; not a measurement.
{"material": "amorphous Sb₂₉Ge₁₀Se₆₁", "family": "infrared chalcogenide glasses", "design": {"base": "Se", "second": "Sb", "second_percent": 29, "third": "Ge", "third_percent": 10, "fourth": null, "fourth_percent": 0}, "nominal_atomic_percent": {"Ge": 10.0, "Sb": 29.0, "Se": 61.0}, "method": "One cell of this glass, which learned potentials quenched from the melt and DFT then relaxed. One cell's values scatter about the glass's. The melts were cooled under a load, which was chosen to bring six trial glasses near their measured densities. So fast a quench leaves more disorder than a real glass has, and the composition may really crystallise or unmix. VASP then calculated the cells in r²SCAN+rVV10 at one k-point, without spin. A cell counts as relaxed if no force is over 0.15 eV/Å. A learned potential proposes how the ions follow a strain or a field, and directions in which it slides are pinned. That can leave one cell's modulus a fifth too high. The moduli are Voigt's averages, an upper bound. Neighbours are counted within 0.4 Å of the sum of their covalent radii but not across four-membered rings, and their means are over the atoms. The mean bond length averages each kind of bond's median. The formation energy is from the elements' crystals and molecules, whose runs had their own cutoff and k-meshes, with no correction. The electrons' responses are plain r²SCAN's. The spectrum is of independent electrons on a finer mesh, with the empty bands raised by HSE06's shift. Tauc's line is fitted where α is 100,000 to 400,000 per cm. The index is at 1550 nm, from that spectrum alone. The index leaves out the defects' absorption, below the Tauc gap or under 0.25 eV in r²SCAN. A nearly gapless cell's index can be a fifth from the others'.", "check_against_measurements": {"summary": "Against measurements on chalcogenide films and glasses, this method's mean error, and its root-mean-square error in a change, were: density 3% low and 4% (32 cases, and 1 with no value); Young's modulus 14% low and 20% (32 cases); index 7% high and 11% (18 cases); dielectric constant κ 4% high and 24% (8 cases, and 2 with no value); Tauc gap 22% low and 29% (27 cases). Over amorphous materials of all sorts, they were 1% high and 2% for 50 bond lengths, and 1% high and 13% for 53 coordination numbers. Between like materials the Tauc gap did no better than predicting no change. There were too few cases to judge dielectric constant κ. No formation energy or thermal conductivity was compared.", "properties": {"density": {"bar": "met", "least_change_taken_as_resolved": "10%"}, "Young's modulus": {"bar": "missed, with an error in a change of 20%, against a bar of 13% and 44% for predicting no change", "least_change_taken_as_resolved": "22%"}, "refractive index": {"bar": "missed, with an error in a change of 11%, against a bar of 3.5% and 22% for predicting no change", "least_change_taken_as_resolved": "13%"}, "mean bond length": {"bar": "missed, with an error in a change of 2.7% among films, against a bar of 2% and 22% for predicting no change", "least_change_taken_as_resolved": "4%"}, "mean coordination number": {"bar": "missed, with an error in a change of 13% (15% among films), against a bar of 10% and 69% for predicting no change", "least_change_taken_as_resolved": "17%"}}, "failed": {"Tauc gap, between like materials": "an error in a change of 29%, against a bar of 9% and 24% for predicting no change"}}, "atoms_in_the_cell": {"Ge": 10, "Sb": 30, "Se": 62}, "density_g_per_cm3": 4.994, "youngs_modulus_gpa": 19.548, "mean_coordination": 2.549, "mean_bond_length_angstrom": 2.576, "formation_energy_ev_per_atom": -0.197, "static_dielectric_constant": 23.599, "refractive_index": 3.107, "tauc_gap_ev": 1.491, "bulk_modulus_gpa": 15.789, "shear_modulus_gpa": 7.555, "electronic_dielectric_constant": 9.301, "hse06_gap_between_levels_at_gamma_ev": 1.445, "failures": [], "structure_from_the_learned_potential": {"cubic_cell_side_angstrom": 14.593, "positions_angstrom": {"Ge": [[4.3, 10.605, 10.873], [1.085, 9.896, 9.767], [11.542, 3.821, 9.895], [7.265, 8.469, 10.22], [11.201, 6.843, 4.114], [14.146, 8.886, 12.891], [2.37, 2.83, 0.665], [6.554, 7.017, 13.544], [7.546, 2.495, 6.183], [1.732, 12.469, 3.327]], "Sb": [[4.214, 7.915, 7.213], [8.519, 7.261, 1.94], [0.862, 1.598, 3.88], [11.886, 11.858, 8.23], [8.673, 9.896, 4.537], [10.13, 1.813, 13.904], [14.41, 5.619, 4.156], [13.019, 6.666, 8.656], [2.052, 11.093, 6.41], [7.076, 13.546, 12.426], [14.005, 6.179, 0.351], [4.354, 5.971, 1.286], [3.154, 13.408, 8.825], [6.047, 1.587, 9.116], [9.869, 0.681, 8.944], [10.754, 11.505, 13.165], [0.933, 2.851, 7.774], [1.868, 3.231, 11.571], [14.086, 12.93, 13.758], [10.221, 7.576, 8.291], [4.661, 0.182, 0.634], [5.098, 11.862, 3.534], [11.85, 0.052, 2.121], [10.538, 6.094, 12.306], [3.565, 4.753, 4.988], [4.002, 4.86, 8.865], [3.327, 12.407, 12.61], [8.454, 13.604, 4.285], [9.169, 4.022, 3.614], [12.725, 0.746, 6.636]], "Se": [[9.551, 11.734, 2.914], [13.515, 9.28, 10.623], [2.781, 4.867, 14.137], [5.513, 6.249, 5.678], [6.473, 1.203, 13.677], [4.434, 3.489, 11.029], [1.125, 12.283, 10.093], [1.471, 5.091, 9.486], [0.348, 3.219, 1.836], [5.51, 12.142, 14.069], [10.701, 8.638, 2.629], [0.594, 14.223, 2.187], [0.256, 11.105, 4.532], [2.886, 8.676, 10.758], [12.619, 1.212, 14.543], [12.228, 11.932, 0.729], [0.692, 7.272, 2.338], [11.597, 13.108, 5.928], [1.853, 6.255, 6.093], [8.106, 1.346, 10.727], [12.324, 4.273, 7.709], [10.426, 4.43, 14.301], [9.13, 13.29, 14.066], [9.741, 12.744, 9.507], [1.082, 1.388, 9.884], [6.532, 6.407, 11.216], [4.115, 2.402, 2.149], [8.58, 8.162, 14.041], [6.794, 8.946, 2.902], [4.632, 8.103, 14.387], [0.63, 0.142, 6.628], [12.957, 5.313, 11.159], [4.7, 11.332, 8.633], [6.462, 10.091, 11.744], [0.819, 10.657, 13.761], [11.993, 5.083, 2.787], [12.336, 8.157, 14.218], [13.021, 7.438, 5.53], [6.265, 14.151, 2.842], [9.167, 6.244, 5.16], [6.548, 5.009, 0.253], [9.63, 8.823, 10.505], [7.215, 11.835, 5.75], [4.258, 14.306, 11.024], [3.576, 2.849, 7.132], [7.031, 0.331, 6.955], [6.832, 8.557, 7.911], [12.858, 1.944, 4.275], [9.428, 4.804, 10.246], [3.764, 9.524, 5.198], [9.557, 1.361, 1.879], [3.086, 11.434, 1.738], [1.044, 7.105, 13.11], [10.934, 9.816, 6.953], [0.672, 9.168, 7.587], [2.328, 1.165, 13.574], [6.632, 3.251, 4.157], [9.854, 2.499, 5.628], [3.356, 13.404, 4.827], [11.766, 1.578, 10.63], [12.46, 12.848, 11.736], [6.971, 3.849, 8.073]]}}, "structure_relaxed_by_dft": {"cubic_cell_side_angstrom": 14.556, "positions_angstrom": {"Ge": [[4.362, 10.72, 10.823], [1.09, 9.909, 9.721], [11.706, 3.655, 9.859], [7.358, 8.588, 10.227], [11.219, 6.717, 4.202], [14.148, 8.885, 12.839], [2.334, 2.859, 0.951], [6.595, 7.015, 13.458], [7.513, 2.461, 6.198], [1.551, 12.295, 3.07]], "Sb": [[4.237, 8.017, 7.181], [8.52, 7.113, 1.892], [0.996, 1.436, 4.897], [11.48, 11.643, 8.292], [8.538, 9.735, 4.47], [10.102, 1.864, 14.142], [14.532, 5.316, 3.974], [12.869, 6.643, 8.081], [1.984, 11.093, 6.223], [7.022, 13.642, 12.472], [14.233, 6.051, 0.242], [4.256, 6.155, 1.244], [3.078, 13.503, 8.783], [5.921, 1.726, 9.148], [9.638, 0.634, 8.963], [10.527, 11.474, 13.239], [1.005, 3.515, 7.231], [1.755, 3.373, 11.171], [13.948, 12.968, 13.605], [9.97, 7.426, 8.159], [4.507, 0.257, 0.72], [5.067, 11.83, 3.401], [12.269, 14.344, 2.29], [10.761, 5.984, 12.252], [3.863, 4.929, 4.932], [4.12, 5.182, 8.954], [3.229, 12.466, 12.534], [8.423, 13.467, 4.334], [9.253, 3.728, 3.521], [12.58, 0.49, 6.806]], "Se": [[9.496, 11.577, 2.908], [13.539, 9.168, 10.555], [2.642, 4.826, 14.212], [5.751, 6.426, 5.768], [6.306, 1.296, 13.692], [4.44, 3.623, 11.012], [1.069, 12.297, 10.045], [1.648, 5.526, 9.625], [0.384, 3.095, 2.259], [5.382, 12.235, 14.039], [10.691, 8.502, 2.678], [0.377, 14.006, 1.892], [0.216, 10.822, 4.336], [2.973, 8.773, 10.67], [12.629, 1.213, 0.154], [12.242, 11.826, 0.696], [0.754, 7.174, 2.347], [11.328, 12.913, 5.992], [2.063, 6.391, 6.018], [7.981, 1.471, 10.783], [12.41, 4.07, 7.603], [10.305, 4.505, 14.376], [9.009, 13.35, 14.196], [9.321, 12.666, 9.468], [1.12, 1.757, 9.231], [6.631, 6.462, 11.118], [4.233, 2.476, 2.252], [8.641, 8.108, 14.009], [6.743, 8.808, 2.698], [4.628, 8.138, 14.144], [0.374, 14.043, 6.657], [13.076, 4.936, 11.312], [4.742, 11.504, 8.602], [6.489, 10.171, 11.785], [0.809, 10.703, 13.699], [12.108, 4.978, 2.848], [12.436, 8.039, 14.212], [13.091, 7.417, 5.522], [6.297, 14.114, 2.877], [9.322, 6.125, 5.368], [6.427, 5.056, 0.261], [9.736, 8.829, 10.459], [7.093, 11.699, 5.692], [4.067, 14.456, 11.0], [3.688, 3.197, 7.061], [6.794, 0.349, 6.959], [6.876, 8.826, 7.953], [12.948, 1.717, 4.488], [9.625, 4.751, 10.15], [3.782, 9.54, 5.108], [9.472, 1.4, 2.072], [3.066, 11.34, 1.563], [1.207, 7.2, 13.048], [10.587, 9.693, 6.855], [0.665, 9.19, 7.531], [2.269, 1.222, 13.804], [6.695, 3.261, 4.146], [9.828, 2.36, 5.678], [3.185, 13.359, 4.517], [11.725, 1.36, 10.498], [12.178, 12.656, 11.669], [7.067, 3.863, 8.072]]}}, "run_times": ["melt and quench on a learned NEP in LAMMPS, and an anneal on PET-MAD-S 1.6, 6 runs (98 to 102 atoms): 1,180 to 1,716 s each on 4 vCPUs (AMD EPYC).", "r²SCAN+rVV10 relaxation in VASP, 6 runs (98 to 102 atoms): 371 to 2,565 s each on 16 vCPUs (AMD EPYC, Intel Xeon).", "r²SCAN response to a field in VASP, 4 runs (98 to 102 atoms): 901 to 5,350 s each on 16 vCPUs (AMD EPYC, Intel Xeon).", "r²SCAN+rVV10 force constants in VASP, 4 runs (98 to 102 atoms): 383 to 601 s each on 16 vCPUs (AMD EPYC, Intel Xeon).", "r²SCAN+rVV10 elastic constants in VASP, 6 runs (98 to 102 atoms): 641 to 1,210 s each on 16 vCPUs (AMD EPYC).", "HSE06 levels in VASP, 4 runs (98 to 102 atoms): 155 to 247 s each on 16 vCPUs (AMD EPYC, Intel Xeon).", "r²SCAN optical spectrum in VASP, 4 runs (98 to 102 atoms): 377 to 747 s each on 16 vCPUs (AMD EPYC, Intel Xeon)."]}